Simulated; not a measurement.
{"formula": "Sc3MgO", "space_group": "Cm", "property": "Bader charges", "method": {"name": "r²SCAN, with Bader's analysis of the density", "program": "our DFT code", "known_error": "In our tests on over 100 crystals, our DFT code's and VASP's mean charges of an element differed by 0.01 e in the median, and by about 0.3 e at most, in perchlorates, where our DFT code's match a calculation with all the electrons."}, "notes": ["Sites are numbered by element in the order of the structure's list, and are given only where an element's atoms differ by 0.05 e or more.", "A Bader charge is not an oxidation state: in a salt it's usually smaller, and in an alloy it also counts how the atoms share the space.", "Our own script averages the atoms' charges, and gives any maximum of the density on a bond between two like atoms of a non-metal or metalloid to those atoms.", "Electrons between the atoms, as in an electride, count as an atom's unless the density has a maximum there."], "caution": "The crystal's structure or ground state is in some doubt; see the notes after the results.", "values": {"mean_charges_e": {"Sc": 0.42, "Mg": 0.37, "O": -1.56}, "charges_of_unlike_sites_e": {"Sc1": -0.11, "Sc2": -0.29, "Sc3": 0.89, "Sc4": 0.57, "Mg1": 0.59, "Mg2": 0.16, "O1": -1.5, "O2": -1.61}, "mean_basin_volumes_Å3": {"Sc": 22.4, "Mg": 18.5, "O": 13.4}, "electrons_outside_the_atoms_per_formula_unit": 0.08}, "structure": {"cell": {"a": 10.618, "b": 6.496, "c": 5.799, "beta": 90.6}, "sites": [["Sc", "2a", 0, 0, 0], ["Sc", "2a", 0.243, 0, 0.6501], ["Sc", "4b", 0.2494, 0.2525, 0.1644], ["Sc", "4b", 0.4866, 0.2559, 0.4751], ["Mg", "2a", 0.5028, 0, 0.9869], ["Mg", "2a", 0.7404, 0, 0.6483], ["O", "2a", 0.1937, 0, 0.9802], ["O", "2a", 0.8749, 0, 0.2927]], "relaxed_in": "r²SCAN", "starting_structure": "a calculated one from the Alexandria database"}, "ground_state": {"method": "r²SCAN", "program": "our DFT code", "energy_above_hull_meV_per_atom": 98, "magnetic_order": "ferromagnetic", "kind_of_order_is_decided_in_this_method": false}, "notes_on_the_results": {"notes": ["The density has maxima away from the nuclei, whose 0.08 electrons per formula unit belong to no atom.", "The remaining notes are on the crystal's structure and ground state.", "The crystal lies 98 meV per atom above another structure of this formula, one from OQMD in space group Pm-3m.", "The magnetic order is undecided, since the lowest states are too close to rank with confidence. DFT often gives a metal weak moments that the real one lacks, so this one's may not be real."]}, "run_times": {"this_property": ["Our DFT code, r²SCAN single point with Bader charges (10 atoms, 448 k-points, spin-polarised): 1.7 min on 16 vCPUs (Intel Xeon)."]}}